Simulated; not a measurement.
{"formula": "TiCoZn2", "space_group": "P2_1/m", "property": "relaxed structure and formation energy", "method": {"name": "r²SCAN", "program": "dft", "known_error": "On magnetic metals in our tests, it missed measured formation enthalpies by 0.08 eV per atom and volumes by 2% on average. Its competing phases and elements may have used any of our builds. Put on one zero, their energies agreed within 0.13 meV per atom in nine of ten, but about one magnetic run in fifty ended in another state."}, "notes": ["A learned potential took the relaxation's first steps, and DFT finished it. No distortion of lower symmetry was looked for, except any that an order of spins or orbitals brings, so the crystal may be unstable against one.", "In our tests the cohesive energies of 22 transition metals missed by 0.4 eV per atom on average, and a compound carries its elements' errors in proportion.", "The states at the Fermi level are averaged over about 0.1 eV.", "A label such as Zn1 counts that element's sites, in the structure's order.", "The formation energy is relative to ω-Ti (lower in r²SCAN than its usual form), ferromagnetic fcc Co (lower in r²SCAN than its usual form) and hcp Zn.", "Our list of phases has no other structure of this formula, so none was compared.", "r²SCAN puts the magnetic metals Cr, Fe and Co too low in energy beside many of their compounds, so one that has been made can seem unstable, most of all where that element is among its competing phases. In our tests, the formation energies of CoSb, Co₂P, Zr₂Co, HfCo₂, FeGe, FeSi and Cr₃Si lay about 0.1 to 0.2 eV per atom above measured ones, but those of Pt's alloys with Cr or Fe (CrPt₃, FePt, FePt₃ and Fe₃Pt) lay about as far below.", "r²SCAN can give a metal moments that are too large, or that the real one lacks, and can choose the wrong order."], "values": {"formation_energy_eV_per_atom": -0.198, "energy_above_hull_meV_per_atom": 61, "cohesive_energy_eV_per_atom": 3.29, "band_gap_eV": 0.0, "states_at_fermi_level_per_eV_per_atom": 0.54, "unenhanced_sommerfeld_coefficient_mJ_per_K2_per_mol_of_atoms": 1.28, "density_g_per_cm3": 7.31, "volume_Å3_per_atom": 13.49, "magnetic_order": "antiferromagnetic", "kind_of_order_is_decided_in_this_method": true, "net_moment_μB_per_formula_unit": 0.0, "dimensions_of_bonding": 3, "is_polar": false, "nearest_neighbours_Å": {"Zn–Zn": 2.51, "Ti–Co": 2.52}, "neighbours": {"Ti": "4 Co (2 at 2.52, 1 at 2.56 and 1 at 2.72 Å), 8 Zn at 2.61 to 2.93 Å and 2 Ti at 3.18 Å", "Co": "4 Ti (2 at 2.52, 1 at 2.56 and 1 at 2.72 Å) and 8 Zn at 2.54 to 3.06 Å", "Zn1": "4 Zn (2 at 2.51, 1 at 2.56 and 1 at 2.73 Å), 4 Ti (1 at 2.61, 2 at 2.71 and 1 at 2.78 Å) and 4 Co (1 at 2.72, 2 at 2.75 and 1 at 3.06 Å) [anticuboctahedron]", "Zn2": "4 Zn (2 at 2.51, 1 at 2.56 and 1 at 2.73 Å), 4 Co (1 at 2.54, 2 at 2.61 and 1 at 2.83 Å) and 4 Ti (2 at 2.78, 1 at 2.87 and 1 at 2.93 Å) [anticuboctahedron]"}, "shortest_distances_of_other_pairs_Å": {"Co–Co": 3.33}, "lowest_mixture_of_other_formulas": [{"formula": "TiCo2Zn", "space_group": "Fm-3m", "share_of_atoms": 0.458, "formation_energy_eV_per_atom": -0.288, "structure_is_from": "the Materials Project"}, {"formula": "TiZn2", "space_group": "P6_3/mmc", "share_of_atoms": 0.406, "formation_energy_eV_per_atom": -0.29, "structure_is_from": "the Materials Project"}, {"formula": "Co2Zn11", "space_group": "I-43m", "share_of_atoms": 0.135, "formation_energy_eV_per_atom": -0.065, "structure_is_from": "the Materials Project"}], "energy_above_that_mixture_meV_per_atom": 61}, "structure": {"cell": {"a": 5.276, "b": 4.18, "c": 5.369, "beta": 114.29}, "sites": [["Ti", "2e", 0.1395, 0.25, 0.3715], ["Co", "2e", 0.6502, 0.25, 0.361], ["Zn", "2e", 0.1945, 0.25, 0.8777], ["Zn", "2e", 0.6623, 0.25, 0.8394]], "relaxed_in": "r²SCAN", "before_relaxation": {"source": "a calculated one from the Alexandria database", "space_group": "P2_1/m", "cell": {"a": 5.252, "b": 4.209, "c": 5.459, "beta": 114.76}, "sites": [["Ti", "2e", 0.1362, 0.25, 0.3765], ["Co", "2e", 0.6616, 0.25, 0.3662], ["Zn", "2e", 0.2029, 0.25, 0.8871], ["Zn", "2e", 0.6655, 0.25, 0.833]]}}, "notes_on_the_results": {"notes": ["The hull is built from a list of measured and predicted phases of these elements, in the same method. Most of those were relaxed by a learned potential and then loosely by DFT, which in a few left the potential's cell as it was. Where a further search of such a phase's structure and magnetic order ended lower and lowers the hull, that result counts."]}, "run_times": {"relaxation_and_ground_state": ["The learned potential PET-OMat, first guess at the structure, which DFT may not use (8 atoms): 4 s on 4 vCPUs (AMD EPYC).", "r²SCAN single point, 2 runs (8 atoms): 24 s (90 k-points, spin-polarised) and 32 s (420 k-points, light settings) on 4 vCPUs (Intel Xeon).", "r²SCAN single point, 18 runs (spin-polarised): from 11 s (8 atoms, 420 k-points, light settings) to 46 s (16 atoms, 400 k-points) on 16 vCPUs (Intel Xeon), summing to 7.4 min.", "r²SCAN relaxation, 3 runs (spin-polarised): from 29 s (8 atoms, 392 k-points, 7 steps) to 57 s (16 atoms, 180 k-points, 6 steps) on 16 vCPUs (Intel Xeon), summing to 2.3 min.", "r²SCAN single point with band energies (16 atoms, 400 k-points, bands at 312 k-points, spin-polarised): 1.8 min on 16 vCPUs (Intel Xeon).", "Together these used 3.1 vCPU-hours."]}}